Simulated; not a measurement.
{"material": "LaSi₂ on ZnTe(001)", "family": "semiconductors under one contact", "design": {"semiconductor": "ZnTe", "face": "(001)", "contact": "LaSi2"}, "name": "LaSi₂ on ZnTe(001)", "semiconductor": "ZnTe", "semiconductor_face": "(001)", "contact": "LaSi2", "contact_structure": "ThSi₂ type", "contact_space_group": "I4_1/amd", "spin": "none, so any magnetic order is left out", "terminating_element": null, "segregated_element": null, "method": "Periodic cells of alternating semiconductor and contact, each with two interfaces and its own orientation of the contact, which takes the strain. The learned potential PET-MAD chose each cell's endings and arrangement. Our DFT code then relaxed all but the semiconductor's middle in r²SCAN (PAW, 480 eV). A barrier joins r²SCAN's Fermi level to the bulk's HSE06 band edges through the electrostatic potential in that middle, with spin–orbit coupling in the valence edge. It and the interface energy are means of the cell's two interfaces. The interface energy is against the bulk semiconductor and the strained contact, whose strain energy is the learned potential's, at the chemical potentials given, which are in the middle of any range that is left free, and against the pure element for any added atoms. That with no reservoir has each cell at the potentials that favour it least, of those that the two crystals allow. A relaxation has settled once its forces are under 0.12 eV/Å and the next step promises under 0.03 eV, or once they are under 0.35 eV/Å and two steps have gained under 0.03 eV.", "check_against_measurements": {"summary": "The calculated electron barriers were compared with 84 published values, for cleanly laid metals and a few silicides on 16 semiconductors, and their difference between two semiconductors under one contact was 0.42 eV off (root mean square), or 0.38 eV without two partly finished cases. Diamond, SiC, GaN and ZnO were then set aside, as their barriers had been 0.6 to 1.2 eV off in separate checks of changing the contact, and on the other eleven it was 0.30 eV off, against 0.58 eV for predicting none, with barriers that were 0.16 eV too low on average, and nearly 0.4 eV on ZnS, ZnTe and CdTe. The difference between two contacts on one III–V crystal was worse than predicting none, and so was that between two nitrides or other such compounds on Si or Ge. On Ge, counting a later comparison, six of the seven contacts that were calculated under 0.35 eV measure 0.49 to 0.60. The ordered alloys, InAs, GaSb, AlSb, AlP, BP, BAs, BeTe, CdSe, the polar faces of CdS, compound contacts on any of these but Si and Ge, hole barriers, interface energies and the effect of changing the face are unchecked.", "properties": {"electron barrier": {"bar": "missed, with an error in a change of 0.42 eV, against a bar of 0.40 and 1.50 for predicting no change, once two partly finished cases are counted", "least_change_taken_as_resolved": "0.45 eV"}}, "failed": {"a barrier's change between two contacts on one III–V crystal": "an error in a change of 0.22 eV, against a bar of 0.40 and 0.17 for predicting no change", "a barrier's change between two nitrides or other such compounds on Si or Ge": "an error in a change of 0.36 eV, against a bar of 0.40 and 0.26 for predicting no change"}}, "notes": ["every interface is clean and at 0 K; the search lets the outer 3 to 4 Å of each crystal mix, which for a reactive metal can take up most or all of the contact, as that may be only 11 Å thick", "the search is short and can miss the lowest arrangement, and the barriers have no image lowering or band bending", "the k-mesh is shifted to leave out the zone's centre, so states at a band's very edge aren't sampled; a negative barrier means that the Fermi level lies in the band, and its size is rough", "VASP supplied the band edges' small steps from the k-mesh to the true extrema, and the spin–orbit shift"], "caution": "Some of these results are doubtful; see the notes after them.", "electron_barrier_eV": 0.61, "hole_barrier_eV": 1.35, "hse06_band_gap_eV": 1.96, "interface_energy_J_per_m2": -0.59, "interface_energy_with_no_reservoir_J_per_m2": 0.36, "values_are": "means over the cells", "cells_without_a_result": 0, "barrier_standard_error_eV": 0.34, "barrier_standard_error_is": "from the difference between a cell's two interfaces", "chemical_potentials_against_the_elements_eV": {"Zn": -0.57, "Te": -0.57, "La": -1.06, "Si": -0.53}, "cells": [{"contact_face": "(001)", "contact_strains_percent": [-1.2, -1.2], "area_angstrom2": 37.4, "formula": "La11Si16Te18Zn16", "electron_barrier_eV": 0.73, "hole_barrier_eV": 1.23, "interface_energy_J_per_m2": -0.71, "rough_electron_barriers_at_the_semiconductors_upper_and_lower_faces_from_the_field_in_its_middle_eV": [0.06, 1.4], "k_mesh": [4, 4, 1], "largest_force_eV_per_angstrom": 0.106, "relaxation_settled": true, "thickest_mixed_layer_angstrom": 1.2, "contact_atoms": 27, "contact_atoms_over_3.6_angstrom_from_the_semiconductors": 22, "structure_from_the_learned_potential": {"lattice_angstrom": [[4.324, 4.324, 0.0], [-4.324, 4.324, 0.0], [-0.235, 2.184, 44.135]], "species": ["Si", "Si", "Si", "Si", "La", "La", "Te", "Te", "Zn", "Zn", "Te", "Te", "Zn", "Zn", "Te", "Te", "Zn", "Zn", "Te", "Te", "Zn", "Zn", "Te", "Te", "Zn", "Zn", "Te", "Te", "Zn", "Zn", "Te", "Te", "Zn", "Zn", "Te", "Te", "Zn", "Zn", "La", "Te", "Te", "La", "La", "Si", "Si", "Si", "Si", "La", "La", "Si", "Si", "Si", "Si", "La", "La", "Si", "Si", "Si", "Si", "La", "La"], "cartesian_positions_angstrom": [[2.227, 4.327, -17.686], [-2.097, 4.327, -17.685], [-2.097, 2.164, -16.523], [-2.096, 6.488, -16.523], [-4.259, 4.332, -15.378], [0.065, 4.332, -15.378], [0.001, 2.173, -12.985], [0.0, 6.496, -12.985], [-2.164, 2.167, -11.455], [2.16, 2.167, -11.455], [2.166, 4.33, -9.926], [-2.159, 4.329, -9.925], [0.004, 0.005, -8.403], [0.004, 4.328, -8.404], [0.001, 2.166, -6.868], [0.001, 6.489, -6.868], [2.162, 6.486, -5.35], [2.162, 2.162, -5.35], [-2.162, 4.324, -3.822], [2.162, 4.324, -3.822], [4.324, 4.324, -2.293], [0.0, 4.324, -2.293], [0.0, 2.162, -0.764], [0.0, 6.486, -0.764], [2.162, 6.486, 0.764], [2.162, 2.162, 0.764], [-2.162, 4.324, 2.293], [2.162, 4.324, 2.293], [4.324, 4.324, 3.822], [0.0, 4.324, 3.822], [0.0, 2.162, 5.35], [0.0, 6.486, 5.35], [2.138, 6.488, 6.846], [2.179, 2.165, 6.856], [2.284, 4.36, 8.452], [-2.043, 4.292, 8.449], [0.221, 0.958, 9.786], [0.228, 3.367, 9.798], [1.955, 6.499, 11.048], [4.128, 4.337, 12.346], [-0.203, 4.333, 12.345], [-0.132, 2.178, 14.869], [-0.217, 6.502, 14.866], [-2.332, 4.326, 15.943], [1.991, 4.342, 15.945], [4.151, 4.342, 17.14], [-0.174, 4.344, 17.14], [1.992, 2.178, 18.313], [1.992, 6.502, 18.314], [4.152, 4.338, 19.499], [-0.172, 4.338, 19.5], [-0.168, 2.178, 20.622], [-0.169, 6.502, 20.622], [1.989, 4.344, 21.795], [-2.335, 4.344, 21.795], [-0.173, 2.184, 22.966], [-0.173, 6.507, 22.966], [1.988, 6.508, 24.083], [1.988, 2.184, 24.084], [-0.17, 4.348, 25.271], [4.154, 4.348, 25.271]]}, "structure_relaxed_in_r2scan": {"lattice_angstrom": [[4.324, 4.324, 0.0], [-4.324, 4.324, 0.0], [-0.233, 2.174, 44.183]], "species": ["Si", "Si", "Si", "Si", "La", "La", "Te", "Te", "Zn", "Zn", "Te", "Te", "Zn", "Zn", "Te", "Te", "Zn", "Zn", "Te", "Te", "Zn", "Zn", "Te", "Te", "Zn", "Zn", "Te", "Te", "Zn", "Zn", "Te", "Te", "Zn", "Zn", "Te", "Te", "Zn", "Zn", "La", "Te", "Te", "La", "La", "Si", "Si", "Si", "Si", "La", "La", "Si", "Si", "Si", "Si", "La", "La", "Si", "Si", "Si", "Si", "La", "La"], "cartesian_positions_angstrom": [[2.228, 4.33, -17.723], [-2.097, 4.33, -17.722], [-2.1, 2.168, -16.51], [-2.1, 6.492, -16.51], [-4.26, 4.331, -15.36], [0.065, 4.331, -15.36], [0.003, 2.169, -12.955], [0.003, 6.493, -12.956], [-2.161, 2.168, -11.451], [2.162, 2.168, -11.451], [2.167, 4.329, -9.905], [-2.157, 4.329, -9.905], [0.005, 0.004, -8.405], [0.005, 4.328, -8.405], [0.001, 2.165, -6.858], [0.001, 6.489, -6.858], [2.162, 6.486, -5.35], [2.162, 2.162, -5.35], [-2.162, 4.324, -3.822], [2.162, 4.324, -3.822], [4.324, 4.324, -2.293], [0.0, 4.324, -2.293], [0.0, 2.162, -0.764], [0.0, 6.486, -0.764], [2.162, 6.486, 0.764], [2.162, 2.162, 0.764], [-2.162, 4.324, 2.293], [2.162, 4.324, 2.293], [4.324, 4.324, 3.822], [0.0, 4.324, 3.822], [0.0, 2.162, 5.35], [0.0, 6.486, 5.35], [2.128, 6.487, 6.866], [2.174, 2.163, 6.862], [2.268, 4.35, 8.442], [-2.057, 4.301, 8.442], [0.228, 0.953, 9.789], [0.229, 3.379, 9.792], [1.964, 6.492, 11.09], [4.132, 4.329, 12.282], [-0.198, 4.337, 12.28], [-0.107, 2.174, 14.826], [-0.203, 6.497, 14.84], [-2.32, 4.324, 15.895], [2.003, 4.351, 15.896], [4.163, 4.333, 17.112], [-0.161, 4.338, 17.112], [1.999, 2.176, 18.281], [1.999, 6.499, 18.286], [4.16, 4.34, 19.44], [-0.163, 4.337, 19.44], [-0.168, 2.177, 20.636], [-0.168, 6.501, 20.636], [1.995, 4.34, 21.783], [-2.329, 4.342, 21.783], [-0.17, 2.181, 22.937], [-0.17, 6.505, 22.937], [1.991, 6.503, 24.138], [1.992, 2.179, 24.138], [-0.17, 4.342, 25.274], [4.154, 4.342, 25.274]]}}, {"contact_face": "(001)", "contact_strains_percent": [-1.2, -1.2], "area_angstrom2": 93.5, "formula": "La28Si40Te40Zn35", "electron_barrier_eV": 0.48, "hole_barrier_eV": 1.48, "interface_energy_J_per_m2": -0.47, "rough_electron_barriers_at_the_semiconductors_upper_and_lower_faces_from_the_field_in_its_middle_eV": [0.34, 0.62], "k_mesh": [4, 4, 1], "largest_force_eV_per_angstrom": 0.107, "relaxation_settled": true, "thickest_mixed_layer_angstrom": 2.4, "contact_atoms": 68, "contact_atoms_over_3.6_angstrom_from_the_semiconductors": 55, "structure_from_the_learned_potential": {"lattice_angstrom": [[4.324, 8.647, 0.0], [-8.647, 4.324, 0.0], [-0.795, 2.886, 41.007]], "species": ["Si", "Si", "Si", "Si", "Si", "Si", "Si", "Si", "Si", "Si", "La", "La", "La", "La", "La", "La", "Te", "Te", "Te", "Te", "Te", "Zn", "Zn", "Zn", "Zn", "Zn", "Te", "Te", "Te", "Te", "Te", "Zn", "Zn", "Zn", "Zn", "Zn", "Te", "Te", "Te", "Te", "Te", "Zn", "Zn", "Zn", "Zn", "Zn", "Te", "Te", "Te", "Te", "Te", "Zn", "Zn", "Zn", "Zn", "Zn", "Te", "Te", "Te", "Te", "Te", "Zn", "Zn", "Zn", "Zn", "Zn", "Te", "Te", "Te", "Te", "Te", "Zn", "Zn", "Zn", "Zn", "Zn", "Te", "Te", "Te", "Te", "Te", "Zn", "Zn", "Zn", "Zn", "La", "Te", "Te", "Te", "Te", "La", "Te", "Zn", "La", "La", "La", "La", "La", "Si", "Si", "Si", "Si", "Si", "Si", "Si", "Si", "Si", "Si", "La", "La", "La", "La", "La", "Si", "Si", "Si", "Si", "Si", "Si", "Si", "Si", "Si", "Si", "La", "La", "La", "La", "La", "Si", "Si", "Si", "Si", "Si", "Si", "Si", "Si", "Si", "Si", "La", "La", "La", "La", "La"], "cartesian_positions_angstrom": [[-0.376, 10.003, -15.03], [-3.934, 7.367, -15.025], [2.166, 6.518, -14.958], [-7.321, 4.802, -14.845], [-1.309, 3.924, -14.841], [0.88, 8.262, -13.817], [-5.188, 9.096, -13.811], [-5.981, 3.037, -13.801], [-2.645, 5.682, -13.794], [0.008, 2.198, -13.457], [-2.155, 8.69, -12.912], [-4.688, 12.008, -12.677], [0.375, 5.36, -12.658], [-3.071, 2.567, -12.643], [-5.568, 6.154, -12.636], [0.002, 2.173, -10.336], [2.107, 8.588, -10.082], [-6.428, 8.72, -10.075], [-6.53, 4.145, -10.075], [-2.117, 4.518, -10.061], [-2.161, 8.642, -9.863], [-4.326, 4.326, -8.476], [-0.026, 8.697, -8.42], [-4.294, 8.6, -8.415], [-4.379, 12.766, -8.384], [0.055, 4.529, -8.368], [0.02, 10.846, -6.914], [-4.345, 6.453, -6.912], [-4.337, 10.719, -6.847], [0.001, 2.16, -6.955], [0.014, 6.584, -6.844], [2.162, 6.486, -5.35], [-2.162, 2.162, -5.35], [-2.162, 6.486, -5.35], [-2.162, 10.809, -5.35], [-6.486, 6.486, -5.35], [2.162, 8.647, -3.822], [-2.162, 4.324, -3.822], [-2.162, 8.647, -3.822], [-6.486, 4.324, -3.822], [-6.486, 8.647, -3.822], [-4.324, 8.647, -2.293], [0.0, 0.0, -2.293], [0.0, 4.324, -2.293], [0.0, 8.647, -2.293], [-4.324, 4.324, -2.293], [-4.324, 10.809, -0.764], [0.0, 2.162, -0.764], [0.0, 6.486, -0.764], [0.0, 10.809, -0.764], [-4.324, 6.486, -0.764], [-2.162, 6.486, 0.764], [-2.162, 10.809, 0.764], [-6.486, 6.486, 0.764], [2.162, 6.486, 0.764], [-2.162, 2.162, 0.764], [-2.162, 8.647, 2.293], [-6.486, 4.324, 2.293], [-6.486, 8.647, 2.293], [2.162, 8.647, 2.293], [-2.162, 4.324, 2.293], [0.0, 4.324, 3.822], [0.0, 8.647, 3.822], [-4.324, 4.324, 3.822], [-4.324, 8.647, 3.822], [-8.647, 4.324, 3.822], [0.0, 6.486, 5.35], [0.0, 10.809, 5.35], [-4.324, 6.486, 5.35], [-4.324, 10.809, 5.35], [0.0, 2.162, 5.35], [-6.481, 6.684, 6.766], [2.158, 6.498, 6.862], [-2.174, 2.213, 6.926], [-2.16, 6.348, 6.901], [-2.157, 10.668, 6.807], [-6.464, 4.386, 8.029], [-2.077, 8.546, 8.431], [-6.478, 8.707, 8.463], [2.108, 8.612, 8.516], [-2.333, 4.279, 8.614], [-8.465, 4.403, 9.619], [-0.057, 4.262, 9.918], [-4.254, 8.788, 9.889], [-0.081, 8.48, 10.164], [-5.037, 4.238, 10.752], [-3.432, 10.971, 11.21], [0.139, 2.065, 11.466], [-0.008, 6.229, 11.739], [-4.482, 7.164, 11.969], [2.553, 8.045, 12.032], [0.289, 10.302, 12.228], [-6.534, 5.539, 13.135], [2.233, 4.621, 14.412], [-2.811, 11.502, 14.466], [-1.273, 2.128, 14.523], [-0.452, 8.066, 14.562], [-3.776, 5.494, 14.624], [2.702, 7.692, 15.133], [-6.85, 5.993, 15.546], [-0.774, 5.04, 15.582], [-3.379, 8.564, 15.58], [-4.208, 2.501, 15.685], [0.05, 0.289, 16.621], [0.974, 6.363, 16.66], [-5.102, 7.286, 16.726], [-1.646, 9.838, 16.804], [-2.491, 3.778, 16.835], [0.525, 3.352, 17.923], [-2.074, 6.808, 17.935], [-4.692, 10.291, 17.871], [1.391, 9.377, 17.902], [-5.546, 4.235, 17.935], [0.953, 6.37, 19.059], [-1.656, 9.834, 19.145], [0.079, 0.324, 19.029], [-2.496, 3.768, 19.169], [-5.112, 7.256, 19.101], [2.248, 4.667, 20.214], [-0.342, 8.091, 20.228], [-2.971, 11.572, 20.206], [-1.202, 2.029, 20.231], [-3.81, 5.517, 20.23], [2.665, 7.682, 21.374], [-4.241, 2.473, 21.404], [-6.844, 5.957, 21.388], [-0.775, 5.083, 21.422], [-3.38, 8.532, 21.408], [2.216, 4.649, 22.565], [-0.357, 8.089, 22.585], [-2.954, 11.57, 22.551], [-1.214, 2.071, 22.585], [-3.785, 5.515, 22.575], [-4.709, 10.276, 23.641], [1.378, 9.398, 23.684], [-5.523, 4.221, 23.637], [0.512, 3.364, 23.749], [-2.08, 6.796, 23.755], [-5.11, 7.249, 24.87], [0.908, 6.372, 24.921], [-1.66, 9.832, 24.848], [0.084, 0.342, 24.846], [-2.48, 3.796, 24.923]]}, "structure_relaxed_in_r2scan": {"lattice_angstrom": [[4.324, 8.647, 0.0], [-8.647, 4.324, 0.0], [-0.783, 2.885, 41.028]], "species": ["Si", "Si", "Si", "Si", "Si", "Si", "Si", "Si", "Si", "Si", "La", "La", "La", "La", "La", "La", "Te", "Te", "Te", "Te", "Te", "Zn", "Zn", "Zn", "Zn", "Zn", "Te", "Te", "Te", "Te", "Te", "Zn", "Zn", "Zn", "Zn", "Zn", "Te", "Te", "Te", "Te", "Te", "Zn", "Zn", "Zn", "Zn", "Zn", "Te", "Te", "Te", "Te", "Te", "Zn", "Zn", "Zn", "Zn", "Zn", "Te", "Te", "Te", "Te", "Te", "Zn", "Zn", "Zn", "Zn", "Zn", "Te", "Te", "Te", "Te", "Te", "Zn", "Zn", "Zn", "Zn", "Zn", "Te", "Te", "Te", "Te", "Te", "Zn", "Zn", "Zn", "Zn", "La", "Te", "Te", "Te", "Te", "La", "Te", "Zn", "La", "La", "La", "La", "La", "Si", "Si", "Si", "Si", "Si", "Si", "Si", "Si", "Si", "Si", "La", "La", "La", "La", "La", "Si", "Si", "Si", "Si", "Si", "Si", "Si", "Si", "Si", "Si", "La", "La", "La", "La", "La", "Si", "Si", "Si", "Si", "Si", "Si", "Si", "Si", "Si", "Si", "La", "La", "La", "La", "La"], "cartesian_positions_angstrom": [[-0.405, 9.989, -15.021], [-3.915, 7.373, -15.02], [2.165, 6.518, -14.961], [-7.346, 4.823, -14.875], [-1.291, 3.89, -14.871], [0.849, 8.267, -13.82], [-5.163, 9.094, -13.82], [-6.02, 3.064, -13.822], [-2.624, 5.649, -13.816], [0.007, 2.197, -13.466], [-2.155, 8.681, -12.911], [-4.704, 12.024, -12.736], [0.387, 5.331, -12.731], [-3.078, 2.62, -12.691], [-5.559, 6.095, -12.685], [0.001, 2.172, -10.451], [2.124, 8.579, -10.044], [-6.445, 8.733, -10.038], [-6.488, 4.152, -10.04], [-2.153, 4.516, -10.029], [-2.161, 8.646, -9.833], [-4.323, 4.327, -8.46], [-0.016, 8.708, -8.421], [-4.305, 8.595, -8.418], [-4.346, 12.798, -8.38], [0.028, 4.503, -8.37], [0.017, 10.843, -6.872], [-4.341, 6.458, -6.871], [-4.336, 10.735, -6.835], [0.001, 2.164, -6.903], [0.014, 6.569, -6.833], [2.162, 6.486, -5.35], [-2.162, 2.162, -5.35], [-2.162, 6.486, -5.35], [-2.162, 10.809, -5.35], [-6.486, 6.486, -5.35], [2.162, 8.647, -3.822], [-2.162, 4.324, -3.822], [-2.162, 8.647, -3.822], [-6.486, 4.324, -3.822], [-6.486, 8.647, -3.822], [-4.324, 8.647, -2.293], [0.0, 0.0, -2.293], [0.0, 4.324, -2.293], [0.0, 8.647, -2.293], [-4.324, 4.324, -2.293], [-4.324, 10.809, -0.764], [0.0, 2.162, -0.764], [0.0, 6.486, -0.764], [0.0, 10.809, -0.764], [-4.324, 6.486, -0.764], [-2.162, 6.486, 0.764], [-2.162, 10.809, 0.764], [-6.486, 6.486, 0.764], [2.162, 6.486, 0.764], [-2.162, 2.162, 0.764], [-2.162, 8.647, 2.293], [-6.486, 4.324, 2.293], [-6.486, 8.647, 2.293], [2.162, 8.647, 2.293], [-2.162, 4.324, 2.293], [0.0, 4.324, 3.822], [0.0, 8.647, 3.822], [-4.324, 4.324, 3.822], [-4.324, 8.647, 3.822], [-8.647, 4.324, 3.822], [0.0, 6.486, 5.35], [0.0, 10.809, 5.35], [-4.324, 6.486, 5.35], [-4.324, 10.809, 5.35], [0.0, 2.162, 5.35], [-6.478, 6.679, 6.794], [2.158, 6.493, 6.88], [-2.17, 2.208, 6.946], [-2.156, 6.363, 6.923], [-2.156, 10.673, 6.823], [-6.508, 4.372, 8.03], [-2.077, 8.566, 8.418], [-6.47, 8.705, 8.459], [2.117, 8.615, 8.47], [-2.316, 4.286, 8.571], [-8.499, 4.389, 9.666], [-0.053, 4.264, 9.929], [-4.242, 8.778, 9.914], [-0.061, 8.471, 10.15], [-5.076, 4.27, 10.783], [-3.446, 10.957, 11.25], [0.16, 2.076, 11.47], [-0.067, 6.239, 11.686], [-4.461, 7.157, 11.957], [2.539, 8.009, 12.14], [0.301, 10.299, 12.177], [-6.564, 5.529, 13.162], [2.242, 4.585, 14.456], [-2.841, 11.495, 14.525], [-1.25, 2.134, 14.555], [-0.443, 8.064, 14.565], [-3.792, 5.508, 14.655], [2.677, 7.635, 15.129], [-6.884, 5.96, 15.59], [-0.741, 5.084, 15.582], [-3.368, 8.547, 15.612], [-4.217, 2.503, 15.685], [0.016, 0.275, 16.623], [1.008, 6.407, 16.645], [-5.088, 7.264, 16.735], [-1.635, 9.835, 16.799], [-2.473, 3.787, 16.823], [0.528, 3.356, 17.936], [-2.07, 6.809, 17.96], [-4.675, 10.287, 17.891], [1.397, 9.388, 17.922], [-5.535, 4.228, 17.955], [0.955, 6.361, 19.052], [-1.642, 9.841, 19.141], [0.084, 0.341, 19.028], [-2.497, 3.765, 19.16], [-5.11, 7.267, 19.104], [2.252, 4.673, 20.23], [-0.326, 8.093, 20.246], [-2.961, 11.589, 20.219], [-1.187, 2.03, 20.246], [-3.807, 5.524, 20.246], [2.678, 7.675, 21.384], [-4.233, 2.478, 21.405], [-6.83, 5.952, 21.402], [-0.775, 5.081, 21.41], [-3.374, 8.542, 21.404], [2.221, 4.641, 22.558], [-0.354, 8.091, 22.579], [-2.945, 11.564, 22.547], [-1.201, 2.066, 22.58], [-3.779, 5.519, 22.574], [-4.7, 10.266, 23.663], [1.385, 9.404, 23.701], [-5.515, 4.215, 23.666], [0.517, 3.364, 23.745], [-2.074, 6.804, 23.753], [-5.1, 7.241, 24.857], [0.931, 6.366, 24.91], [-1.648, 9.832, 24.848], [0.084, 0.325, 24.838], [-2.496, 3.795, 24.915]]}}], "notes_on_the_results": {"notes": ["in cells 1 and 2 the two interfaces together are rich in the semiconductor's anions, as the search could choose among a face's endings and add atoms; a real contact with fewer to draw on could have another barrier", "at electron barriers under 0.19 eV the Fermi level is inside r²SCAN's own conduction band, whose electrons may hold the barrier up", "in 1 of its 2 cells the two crystals have mixed, so the interface isn't abrupt: the barrier there is that of the mixed layer found, and not of the contact's own crystal and face, and the interface energy includes the heat of that reaction, as far as this thin cell and short search let it go", "the search could add or remove atoms at the chemical potentials given, as if from a reservoir, and the interface energy includes what that gained; had the two crystals been their only source, with pure elements left over, the same cells would give 0.36 J/m², or less if those elements reacted in turn", "the calculated gap is 0.2 to 0.4 eV narrower than the measured one"]}, "run_times": ["structure search with the learned potential PET-MAD, 2 runs (61 to 143 atoms): 492 to 795 s each on 16 vCPUs (AMD EPYC).", "r²SCAN relaxation in our DFT code, 2 runs (61 to 143 atoms): 34 to 226 s each on 16 vCPUs (AMD EPYC).", "r²SCAN single point in our DFT code (61 atoms): 178 s on 16 vCPUs (AMD EPYC).", "r²SCAN single point in our DFT code (143 atoms): 295 s on 60 vCPUs (AMD EPYC)."]}